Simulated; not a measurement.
{"formula": "Fr2CoF5", "space_group": "Pmmm", "property": "refractive index and optical absorption", "method": {"name": "r²SCAN+U by independent particles, moved to HSE06's gap, without excitons, local fields, phonons or spin–orbit coupling", "program": "dft", "known_error": "We have no test on magnets, and in our tests on 54 other crystals with direct gaps over 1.2 eV, it missed the refractive index measured below the gap by 3% on average."}, "notes": ["In a magnet one shift for all transitions is crude, and those within an ion's own shell, which colour many such crystals, are missing.", "The onsets share the error of HSE06's gap. In our tests on 44 magnetic insulators of 3d metals, HSE06 missed the measured gap, mostly an edge of absorption, by 0.7 eV on average, and was usually too wide.", "The remaining notes are on the crystal's structure and ground state.", "Nearly all the compounds of Fr from which the hull is built are copies of like elements' compounds, so a missing competing phase is likelier than usual.", "In our tests on five chlorides and bromides, the gap in r²SCAN with a U was up to 1.5 eV too narrow. We have tested no fluoride, whose gap may be several eV too narrow.", "r²SCAN+U can choose the wrong magnetic order, or give one to a crystal that really has none.", "With a U, an order of the d orbitals can distort a crystal far more than it really does."], "caution": "Some of these results are doubtful; see the notes after them.", "values": {"refractive_index_at_long_wavelengths": 1.53, "electronic_permittivity": 2.34, "refractive_index_at_589_nm": 1.55, "refractive_index_at_589_nm_by_polarisation": {"along a": 1.54, "along b": 1.56, "along c": 1.55}, "birefringence_at_long_wavelengths": 0.012, "birefringence_at_589_nm": 0.014, "abbe_number": 41, "onset_of_direct_absorption_at_1_per_μm_eV": 4.7, "onset_above_band_gap_eV": 0.63, "onset_of_direct_absorption_at_10_per_μm_eV": 4.75, "direct_absorption_at_589_nm_per_μm": 0, "efficiency_of_an_ideal_solar_cell_0.5_μm_thick_by_direct_absorption_percent": 0.0}, "structure": {"cell": {"a": 4.061, "b": 6.653, "c": 6.749}, "sites": [["Fr", "1a", 0, 0, 0], ["Fr", "1g", 0, 0.5, 0.5], ["Co", "1d", 0.5, 0, 0.5], ["F", "1c", 0, 0, 0.5], ["F", "4v", 0.5, 0.198, 0.2989]], "relaxed_in": "r²SCAN+U (U = 2.3 eV on Co)", "starting_structure": "a guess, made by putting other elements into another crystal's structure, with its cell estimated from like compounds, by learned potentials and a fit to DFT's volumes"}, "ground_state": {"method": "r²SCAN+U", "program": "dft", "energy_above_hull_meV_per_atom": 0, "magnetic_order": "antiferromagnetic"}, "notes_on_the_results": {"notes": ["Every transition is moved up by 1.67 eV, which makes the least direct gap 4.11 eV, as in HSE06. The band gap in HSE06 is 4.07 eV, and without phonons nothing is absorbed between the two.", "The transition across r²SCAN+U's least direct gap is forbidden or nearly so: its Kane energy 2|p|²/m is under 0.01 eV. No transition at that point up to 3.0 eV higher has a mean Kane energy of 1 eV.", "Direct absorption that is under 1 per μm, but can still matter in a thick piece, begins at the least direct gap of 4.11 eV.", "Some polarisation reaches 1 per μm at 4.21 eV, but from 4.29 to 4.69 eV none does, and only at 4.80 eV do they all. By axis, it is first reached at 4.69 eV along a, 4.21 eV along b and 4.80 eV along c. In between, the strongest absorption falls back to 0.00 per μm, at 4.57 eV.", "Up to 11 eV, the mean ε₂, smoothed by 0.1 eV, has peaks of 1.1 at 5.1 eV, 1.0 at 6.7 eV, 1.6 at 7.9 eV and 0.41 at 8.5 eV.", "A weaker band lies below the main absorption, and the onset at 1 per μm may be either's.", "The remaining notes are on the crystal's structure and ground state.", "The crystal's structure is within 0.1 Å of space group P4/mmm.", "The crystal's relaxation began in space group P4/mmm with 8 atoms in the primitive cell, and didn't keep that symmetry."]}, "run_times": {"this_property": ["HSE06 single point with band energies (16 atoms, 16 k-points, bands at 2 k-points, spin-polarised): 27 s on 32 vCPUs (Intel Xeon).", "r²SCAN+U single point with independent-particle optics, 2 runs (16 atoms, 96 k-points, spin-polarised): 25 s (1 k-point for the optics, 38 empty bands) and 8.7 min (78 empty bands, k·p interpolation between the k-points) on 16 vCPUs (AMD EPYC).", "Together these used 2.7 vCPU-hours."]}}